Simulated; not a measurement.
{"formula": "Cd(SO2)2(AsF6)2", "space_group": "Fdd2", "property": "band gap under pressure", "method": {"name": "r²SCAN, from cells of slightly less and more volume with the shape and atoms relaxed, at 0 K", "program": "dft", "known_error": "In our tests of r²SCAN on nine mostly stiff crystals without moments, the gap's dE/d ln V was on average 1.0 eV from the measured one and its dE/dP 7 meV per GPa, though a soft crystal's error per GPa can be many times that."}, "notes": ["The remaining notes are on the crystal's structure and ground state.", "The gap of a halide in r²SCAN is typically 25 to 35% too narrow, by our tests."], "caution": "The crystal's structure or ground state is in some doubt; see the notes after the results.", "structure": {"cell": {"a": 15.277, "b": 17.871, "c": 8.398}, "sites": [["Cd", "8a", 0, 0, 0.0424], ["As", "16b", 0.0793, 0.196, 0.9314], ["S", "16b", 0.0752, 0.1221, 0.4273], ["O", "16b", 0.0586, 0.0755, 0.2911], ["O", "16b", 0.1124, 0.4325, 0.656], ["F", "16b", 0.0031, 0.1985, 0.0827], ["F", "16b", -0.0011, 0.1847, 0.7917], ["F", "16b", 0.0908, 0.4414, 0.0372], ["F", "16b", 0.0867, 0.4547, 0.3251], ["F", "16b", 0.084, 0.097, 0.955], ["F", "16b", 0.0749, 0.293, 0.9123]], "relaxed_in": "r²SCAN", "starting_structure": "a calculated one from the Materials Project"}, "values": {"gap_slope_with_pressure_meV_per_GPa": null, "gap_slope_with_log_volume_eV": null, "least_direct_gap_slope_with_log_volume_eV": null, "hydrostatic_bulk_modulus_GPa": null}, "ground_state": {"method": "r²SCAN", "program": "dft", "energy_above_hull_meV_per_atom": 26, "band_gap_eV": 3.73, "magnetic_order": "none"}, "notes_on_the_results": {"notes": ["Under pressure the stress doesn't follow the strain smoothly, as happens near a transition, so the numbers that follow may be far off, and don't count as results. With 2% less and more volume (steps of 0.02 in ln V), and the shape and atoms relaxed, the pressure changes by +0.40 and −0.16 GPa, which is a bulk modulus of 14.0 GPa. Each 1% of volume changes a by 0.23%, b by 0.20% and c by 0.57%. The r²SCAN gap changes by −18 meV when squeezed and by +57 meV when stretched. Those make no single slope. The squeezed side alone gives a dE/d ln V of 0.90 eV and the stretched side 2.84, and neither counts as a result. The least direct gap changes by −18 meV when squeezed and by +57 meV when stretched. Those make no single slope. The squeezed side alone gives a dE/d ln V of 0.90 eV and the stretched side 2.84, and neither counts as a result.", "The remaining notes are on the crystal's structure and ground state.", "The crystal's relaxation moved far from the starting structure."]}, "run_times": {"this_property": ["r²SCAN relaxation in a fixed cell, 8 runs (42 atoms, 96 k-points): from 52 s (2 steps) to 3.1 min (7 steps) on 16 vCPUs (Intel Xeon), summing to 18 min.", "r²SCAN single point with band energies, 3 runs (42 atoms, 3×3×3 k-mesh, bands at 12 k-points): 16 to 32 s each on 16 vCPUs (Intel Xeon), summing to 72 s.", "Together these used 5.1 vCPU-hours."]}}